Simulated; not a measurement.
{"formula": "ScRh4ZnGa2", "space_group": "P4/mmm", "property": "plasma frequency and Fermi velocity", "method": {"name": "r²SCAN", "program": "The DFT code and BoltzTraP2 26.3.1", "known_error": "In our tests on 28 metals, its plasma frequencies missed the measured ones by 13% in the median and were mostly too high, most of all in the magnets Fe and FeSn, at 1.7 and 2.6 times the measured."}, "notes": ["BoltzTraP2 interpolated the bands from 180 irreducible k-points. The sums over the Fermi surface are at 300 K, without spin–orbit coupling. The plasma frequency is Drude's, unscreened. All electrons are taken to have one mean free path λ, which isn't calculated. Correlations that make electrons heavier are left out."], "values": {"plasma_frequency_eV": 3.81, "rms_fermi_velocity_1e5_m_per_s": 6.24, "resistivity_times_mean_free_path_1e-16_ohm_m2": 24.5, "lowest_plasma_frequency_eV": 3.76, "highest_plasma_frequency_eV": 3.83, "resistivity_times_mean_free_path_along_best_axis_1e-16_ohm_m2": 23.8, "resistivity_times_mean_free_path_along_worst_axis_1e-16_ohm_m2": 25.0}, "structure": {"cell": {"a": 4.289, "c": 6.102}, "sites": [["Sc", "1a", 0, 0, 0], ["Rh", "4i", 0, 0.5, 0.2595], ["Zn", "1d", 0.5, 0.5, 0.5], ["Ga", "1b", 0, 0, 0.5], ["Ga", "1c", 0.5, 0.5, 0]], "relaxed_in": "r²SCAN", "starting_structure": "a calculated one from the Open Quantum Materials Database"}, "ground_state": {"method": "r²SCAN", "program": "dft", "energy_above_hull_meV_per_atom": 0, "magnetic_order": "none"}, "notes_on_the_results": {"notes": ["The plasma frequency is 3.83 eV in the ab plane and 3.76 along c, with a root mean square of 3.81. On their own k-mesh, these sums have 0.20 states per eV and atom at the Fermi level.", "The resistivity times λ is 25.0 × 10⁻¹⁶ Ω m² in the ab plane and 23.8 along c, with a harmonic mean of 24.5."]}, "run_times": {"this_property": ["r²SCAN single point with band energies, 2 runs (8 atoms, 392 k-points): 12 s (bands at 75 k-points) and 24 s (bands at 180 k-points) on 4 vCPUs (AMD EPYC).", "r²SCAN single point with band energies (8 atoms, 392 k-points, bands at 320 k-points): 10 s on 16 vCPUs (AMD EPYC).", "BoltzTraP2, band interpolation and Boltzmann transport, 2 runs (8 atoms): 13 s (6 bands, 75 irreducible k-points) and 14 s (7 bands, 180 irreducible k-points) on 4 vCPUs (AMD EPYC).", "Together these used 6.9 vCPU-minutes."]}}